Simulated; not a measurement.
{"material": "amorphous Hf₀.₉Ga₀.₁O₁.₄₂N₀.₃₅ on GaP", "family": "amorphous insulators on silicon, germanium and other cubic channels", "design": {"channel": "GaP", "host": "Hf", "guest": "Ga", "share": 0.1, "nitrogen": 0.2}, "what": "one cell of amorphous Hf₀.₉Ga₀.₁O₁.₄₂N₀.₃₅", "formula": "Ga4Hf35N14O55", "method": "Quenched from the melt with the learned potential PET-MAD, which also gave the vibrations, and relaxed with its cell in r²SCAN (our DFT code). The gap with vibrations is from one snapshot, so its difference from the gap at rest is noisy. A gap is at Γ. It passes over one filled level for every 20 anions, and up to as many empty ones that are spread over fewer than ten atoms. The optical permittivity is from r²SCAN in VASP.", "check_against_measurements": {"summary": "This method failed its check, against internal photoemission from one group on 12 channels and photoemission from seven groups on silicon. Between channels, a change in the insulator's conduction edge over the channel's valence edge was 0.68 eV off (root mean square), where 0.5 was allowed and predicting no change gives 0.70. A change of insulator was 0.69 eV off for electrons, against 0.64, and 0.87 for holes, against 0.92. Without silica, both were about twice as far off as predicting no change. Against internal photoemission, the conduction edges of insulators other than silica lay 0.5 eV too low on silicon, on average, and 0.5 eV too high on germanium. Barriers for holes were 0.7 eV too high on average, and Al₂O₃'s and HfO₂'s on silicon 0.9 to 2.3 eV too high. Nine of the alloy channels weren't compared, SiGe among them. The channel's gap, which the barrier for electrons subtracts, is unchecked, as are the density, the permittivity and the bonds.", "properties": {}}, "caveats": ["By our own rule, a cell is partly crystallised if its cations' strongest Bragg peak is over half a perfect crystal's. Glassy ones have 0.15 to 0.4 of it, and some lie between.", "The hybrid's gaps of these glasses can miss those of real films by about 2 eV either way. Silica's is 9.9 eV against a measured 8.9 (Afanas'ev and Stesmans, 2000)."], "quench_ps": 13.8, "partly_crystallised": false, "density_g_cm3": 9.046, "optical_permittivity_zz": 4.717, "gap_ev": {"r2scan": 3.67, "hse06": 4.542, "dielectric_dependent_pbe0": 4.972, "dielectric_dependent_pbe0_with_vibrations": 4.574}, "cations": {"Ga": {"anions_around": 4.0, "median_bond_angstrom": 1.897}, "Hf": {"anions_around": 6.429, "median_bond_angstrom": 2.136}}, "largest_force_left_ev_angstrom": 0.046, "structure_from_learned_potential": {"lattice_angstrom": [[11.171, 0.0, 0.0], [0.0, 11.171, 0.0], [0.0, 0.0, 11.171]], "sites_fractional": [["N", 0.8927, 0.4241, 0.7341], ["O", 0.385, 0.9778, 0.4293], ["Ga", 0.0353, 0.4672, 0.6535], ["O", 0.4314, 0.6137, 0.9474], ["O", 0.0928, 0.6604, 0.3387], ["O", 0.1645, 0.9439, 0.3495], ["O", 0.6459, 0.9535, 0.8876], ["O", 0.9113, 0.5753, 0.2019], ["N", 0.4464, 0.3965, 0.4596], ["Hf", 0.0768, 0.041, 0.9825], ["N", 0.8441, 0.3216, 0.9606], ["Hf", 0.093, 0.2126, 0.2337], ["O", 0.5031, 0.4259, 0.2232], ["Hf", 0.7612, 0.315, 0.6637], ["O", 0.8215, 0.7647, 0.5057], ["O", 0.16, 0.536, 0.8787], ["O", 0.1133, 0.3466, 0.747], ["Hf", 0.9367, 0.773, 0.6615], ["Hf", 0.7917, 0.837, 0.9333], ["O", 0.7519, 0.0029, 0.5403], ["O", 0.922, 0.7449, 0.0155], ["O", 0.5611, 0.2849, 0.658], ["Hf", 0.308, 0.5995, 0.8073], ["Hf", 0.5919, 0.0004, 0.4163], ["Hf", 0.8604, 0.0202, 0.1834], ["Hf", 0.6611, 0.6845, 0.5079], ["N", 0.9409, 0.8579, 0.2562], ["O", 0.2023, 0.0988, 0.119], ["Hf", 0.8868, 0.2735, 0.3987], ["O", 0.7691, 0.3347, 0.2556], ["Hf", 0.4354, 0.5782, 0.3524], ["Hf", 0.5227, 0.4688, 0.6144], ["Hf", 0.33, 0.0297, 0.2517], ["Ga", 0.468, 0.1893, 0.5566], ["Hf", 0.9272, 0.069, 0.6695], ["O", 0.1732, 0.4436, 0.5492], ["O", 0.8873, 0.9805, 0.9911], ["O", 0.6558, 0.4093, 0.809], ["O", 0.2754, 0.9129, 0.6253], ["Hf", 0.5258, 0.5207, 0.0722], ["N", 0.0004, 0.9218, 0.5669], ["N", 0.0376, 0.3602, 0.3433], ["Hf", 0.6047, 0.3575, 0.3544], ["Hf", 0.4076, 0.8106, 0.5376], ["O", 0.8326, 0.9199, 0.75], ["O", 0.3607, 0.2078, 0.8538], ["O", 0.7308, 0.349, 0.4887], ["Hf", 0.884, 0.9216, 0.4276], ["Hf", 0.5593, 0.0398, 0.0417], ["O", 0.4385, 0.3773, 0.9964], ["Hf", 0.1236, 0.8123, 0.2354], ["O", 0.6823, 0.5491, 0.6313], ["N", 0.5624, 0.8085, 0.4004], ["Hf", 0.3017, 0.254, 0.0392], ["O", 0.301, 0.8628, 0.1901], ["O", 0.7565, 0.148, 0.7456], ["O", 0.5818, 0.8101, 0.6422], ["O", 0.9449, 0.5419, 0.9403], ["Hf", 0.1043, 0.4994, 0.2329], ["Hf", 0.7999, 0.1525, 0.9309], ["O", 0.2868, 0.6783, 0.6445], ["O", 0.2627, 0.5019, 0.3451], ["O", 0.9694, 0.1255, 0.8392], ["N", 0.2638, 0.7631, 0.8862], ["O", 0.4136, 0.4569, 0.7523], ["O", 0.0997, 0.1172, 0.6285], ["Hf", 0.0809, 0.6941, 0.9518], ["Hf", 0.7889, 0.5285, 0.8448], ["N", 0.234, 0.1685, 0.3528], ["O", 0.0495, 0.8069, 0.8038], ["O", 0.0208, 0.3947, 0.1002], ["O", 0.7376, 0.9779, 0.3144], ["O", 0.1067, 0.8766, 0.0539], ["Hf", 0.2072, 0.1947, 0.7525], ["O", 0.1739, 0.6561, 0.1127], ["Hf", 0.1791, 0.619, 0.4976], ["Ga", 0.8605, 0.732, 0.1728], ["O", 0.7187, 0.0986, 0.0981], ["Hf", 0.5098, 0.3057, 0.8443], ["N", 0.9405, 0.1149, 0.3318], ["Hf", 0.6576, 0.9627, 0.7013], ["O", 0.4772, 0.628, 0.5368], ["O", 0.6038, 0.1799, 0.9252], ["N", 0.305, 0.2021, 0.5855], ["O", 0.5214, 0.9901, 0.2347], ["Hf", 0.2045, 0.0388, 0.5016], ["O", 0.8982, 0.2243, 0.575], ["O", 0.6267, 0.5511, 0.3811], ["Hf", 0.8405, 0.4289, 0.1159], ["O", 0.5308, 0.0407, 0.6006], ["O", 0.8022, 0.7025, 0.8013], ["O", 0.2238, 0.3476, 0.1687], ["N", 0.7181, 0.8046, 0.1092], ["Hf", 0.2682, 0.3302, 0.4443], ["O", 0.3166, 0.7201, 0.412], ["N", 0.0322, 0.6284, 0.6086], ["Ga", 0.2064, 0.8729, 0.7733], ["O", 0.976, 0.1431, 0.1025], ["O", 0.4829, 0.8717, 0.0431], ["Hf", 0.3483, 0.7537, 0.0493], ["O", 0.5544, 0.1835, 0.4045], ["O", 0.1922, 0.0251, 0.8399], ["N", 0.4645, 0.6597, 0.1818], ["Hf", 0.5687, 0.8114, 0.2101], ["O", 0.4203, 0.1359, 0.107], ["O", 0.1475, 0.2394, 0.9427], ["Hf", 0.0175, 0.3746, 0.905], ["O", 0.702, 0.5228, 0.0302]]}, "structure_after_r2scan": {"lattice_angstrom": [[11.329, -0.267, 0.178], [-0.267, 10.898, 0.122], [0.178, 0.122, 11.312]], "sites_fractional": [["N", 0.8895, 0.4256, 0.7296], ["O", 0.3821, 0.9764, 0.4308], ["Ga", 0.0341, 0.4645, 0.6519], ["O", 0.4282, 0.6131, 0.954], ["O", 0.1, 0.6548, 0.337], ["O", 0.1627, 0.9377, 0.3512], ["O", 0.6541, 0.953, 0.8865], ["O", 0.9073, 0.5777, 0.202], ["N", 0.4451, 0.3992, 0.4554], ["Hf", 0.074, 0.0455, 0.9844], ["N", 0.8426, 0.3263, 0.9622], ["Hf", 0.0929, 0.2004, 0.2435], ["O", 0.51, 0.4208, 0.2202], ["Hf", 0.7533, 0.3291, 0.6537], ["O", 0.8233, 0.7654, 0.513], ["O", 0.1647, 0.5354, 0.8908], ["O", 0.1198, 0.3576, 0.7511], ["Hf", 0.9401, 0.7744, 0.6587], ["Hf", 0.7943, 0.8366, 0.9283], ["O", 0.7512, 0.0067, 0.5358], ["O", 0.917, 0.7449, 0.0116], ["O", 0.5553, 0.2813, 0.6596], ["Hf", 0.3105, 0.6015, 0.8145], ["Hf", 0.5953, 0.0014, 0.4155], ["Hf", 0.853, 0.0142, 0.1762], ["Hf", 0.6609, 0.6844, 0.5111], ["N", 0.9385, 0.858, 0.2554], ["O", 0.2001, 0.0967, 0.1231], ["Hf", 0.8809, 0.272, 0.3938], ["O", 0.7668, 0.3279, 0.2528], ["Hf", 0.4367, 0.5817, 0.3552], ["Hf", 0.5062, 0.4638, 0.6117], ["Hf", 0.3309, 0.027, 0.2602], ["Ga", 0.467, 0.1735, 0.5626], ["Hf", 0.9295, 0.0853, 0.6678], ["O", 0.1639, 0.4365, 0.5402], ["O", 0.8885, 0.9869, 0.9838], ["O", 0.6594, 0.4073, 0.8108], ["O", 0.2705, 0.9106, 0.6271], ["Hf", 0.5297, 0.5227, 0.0741], ["N", 0.0049, 0.934, 0.5614], ["N", 0.0333, 0.3556, 0.3334], ["Hf", 0.6077, 0.364, 0.3523], ["Hf", 0.4095, 0.8108, 0.5442], ["O", 0.8372, 0.9239, 0.7455], ["O", 0.3565, 0.2039, 0.8585], ["O", 0.7326, 0.3487, 0.4784], ["Hf", 0.8876, 0.9317, 0.4248], ["Hf", 0.5571, 0.0458, 0.0456], ["O", 0.4439, 0.3744, 0.9995], ["Hf", 0.1177, 0.8114, 0.2329], ["O", 0.6736, 0.5277, 0.6136], ["N", 0.5604, 0.8075, 0.4034], ["Hf", 0.3006, 0.2498, 0.0413], ["O", 0.2963, 0.8636, 0.1875], ["O", 0.7541, 0.1524, 0.7387], ["O", 0.5899, 0.8003, 0.6465], ["O", 0.9526, 0.5448, 0.9352], ["Hf", 0.116, 0.4943, 0.2274], ["Hf", 0.7945, 0.1555, 0.9207], ["O", 0.2903, 0.6725, 0.649], ["O", 0.268, 0.4983, 0.3405], ["O", 0.967, 0.1475, 0.8349], ["N", 0.2694, 0.7698, 0.8907], ["O", 0.4101, 0.454, 0.7605], ["O", 0.0999, 0.1351, 0.6255], ["Hf", 0.0788, 0.6955, 0.9544], ["Hf", 0.7971, 0.5191, 0.8546], ["N", 0.2323, 0.1655, 0.3584], ["O", 0.0515, 0.7996, 0.8009], ["O", 0.0233, 0.4042, 0.0936], ["O", 0.7354, 0.9727, 0.3123], ["O", 0.102, 0.877, 0.051], ["Hf", 0.2079, 0.2023, 0.7528], ["O", 0.1727, 0.6576, 0.1115], ["Hf", 0.1791, 0.6175, 0.4946], ["Ga", 0.8566, 0.7323, 0.1701], ["O", 0.7198, 0.0984, 0.0914], ["Hf", 0.5076, 0.3063, 0.8463], ["N", 0.9351, 0.1085, 0.3343], ["Hf", 0.663, 0.9609, 0.7008], ["O", 0.4773, 0.6277, 0.5396], ["O", 0.6013, 0.1793, 0.9219], ["N", 0.3094, 0.1997, 0.5894], ["O", 0.5228, 0.9936, 0.2387], ["Hf", 0.1939, 0.0304, 0.5084], ["O", 0.8969, 0.2371, 0.5695], ["O", 0.6267, 0.5589, 0.3742], ["Hf", 0.8444, 0.4292, 0.1176], ["O", 0.5265, 0.021, 0.6021], ["O", 0.8041, 0.6974, 0.8006], ["O", 0.2207, 0.3473, 0.1648], ["N", 0.7225, 0.8129, 0.1104], ["Hf", 0.2712, 0.3259, 0.4476], ["O", 0.3222, 0.7202, 0.419], ["N", 0.0358, 0.6326, 0.6046], ["Ga", 0.2074, 0.8733, 0.7776], ["O", 0.9804, 0.1407, 0.1096], ["O", 0.4882, 0.8721, 0.0484], ["Hf", 0.3496, 0.7511, 0.0534], ["O", 0.5524, 0.1841, 0.4114], ["O", 0.1776, 0.0282, 0.8335], ["N", 0.4663, 0.6605, 0.1837], ["Hf", 0.5732, 0.8156, 0.2133], ["O", 0.4181, 0.1352, 0.1119], ["O", 0.1496, 0.2387, 0.9451], ["Hf", 0.0227, 0.3713, 0.9101], ["O", 0.7057, 0.5228, 0.036]]}, "run_times": ["r²SCAN and HSE06 on the channel's crystal in our DFT code (8 atoms): 15 s on 16 vCPUs (AMD EPYC).", "melt, quench and vibrations of the glass with PET-MAD, 6 runs (108 atoms): 1,229 to 2,431 s each on 4 vCPUs (AMD EPYC, Intel Xeon).", "r²SCAN relaxation of the glass in our DFT code, 6 runs (108 atoms): 190 to 1,023 s each on 16 vCPUs (AMD EPYC, Intel Xeon).", "levels of the glass in our DFT code, once with HSE06 and twice with dielectric-dependent PBE0, 6 runs (108 atoms): 527 to 1,532 s each on 16 vCPUs (AMD EPYC, Intel Xeon).", "melt and quench of the insulator on the channel with PET-MAD, 10 runs (218 atoms): 523 to 1,389 s each on 16 vCPUs (AMD EPYC, Intel Xeon).", "r²SCAN relaxation of the stack in our DFT code, 10 runs (218 atoms): 159 to 808 s each on 16 vCPUs (Intel Xeon)."]}